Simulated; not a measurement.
{"formula": "NbIrAl2", "space_group": "P4/mmm", "property": "optical response and colour of a metal", "method": {"name": "r²SCAN", "program": "dft", "known_error": "In our tests on 21 metals, its reflectance near 633 nm missed the measured one by 4 percentage points in the median, but by 19 to 28 in copper, TiN and AuAl₂, and in an earlier test by 38 in VN."}, "notes": ["The spectrum is that of independent particles, without local fields or spin–orbit coupling. The free electrons' damping isn't calculated, but taken as 0.1 eV. The transitions between bands are smeared by 0.1 eV, and their lifetimes, which would smooth peaks and dips, are left out.", "A reflectance is a flat surface's at normal incidence, and the colour is that of its mirror reflection in daylight. They and ε are means over polarisations. The film is free-standing and has that mean ε, and the sunlight is AM1.5G. The sphere is far smaller than the wavelength, and a value for a range is a mean over photon energy.", "The lowest plasmon is taken as the first energy at which ε₁ rises through zero with an ε₂ under 2, or under 5 if that zero is sharp. The strongest peak of energy loss can lie far higher. Over 8 eV ε₁ often grazes zero, so the plasmon can be many eV wide, and another zero could have counted. Its energy hasn't been tested against measurement."], "values": {"unscreened_plasma_energy_of_free_electrons_eV": 5.04, "least_unscreened_plasma_energy_over_polarisations_eV": 4.99, "polarisation_of_plasmon_and_onset": "none, as they are those of the mean ε", "lowest_plasmon_eV": 20.62, "interband_onset_eV": null, "reflectance_percent": {"450 nm": 51, "550 nm": 50, "633 nm": 53, "650 nm": 53}, "permittivity_at_633_nm": {"ε1": 1.8, "ε2": 21}, "interband_ε2": {"0.5 eV": 22, "0.75 eV": 31, "1 eV": 31, "1.25 eV": 26, "1.5 eV": 23, "2 eV": 21, "3 eV": 15, "5 eV": 6.9}, "colour_CIELAB": {"L*": 77, "a*": 3, "b*": 0, "C*": 3}, "sunlight_absorbed_by_an_opaque_piece_percent": 43, "daylight_through_a_10_nm_film_percent": 24, "width_of_hyperbolic_range_eV": 0.0, "absorption_of_a_small_sphere_in_water_um2_per_um3": {"400 to 700 nm": 14, "700 to 1350 nm": 5.4}, "mean_interband_ε2_from_800_to_2500_nm": 27}, "structure": {"cell": {"a": 2.934, "c": 6.979}, "sites": [["Nb", "1a", 0, 0, 0], ["Ir", "1b", 0, 0, 0.5], ["Al", "2h", 0.5, 0.5, 0.2819]], "relaxed_in": "r²SCAN", "starting_structure": "a calculated one from the Alexandria database"}, "ground_state": {"method": "r²SCAN", "program": "dft", "energy_above_hull_meV_per_atom": 70, "magnetic_order": "none"}, "notes_on_the_results": {"notes": ["The free electrons' plasma energy is 5.04 eV (5.0 across c and 5.1 along c). The mean ε₁ first rises through zero at 1.39 eV, but with an ε₂ of 24 that is too damped to count as a plasmon. The lowest zero that is sharp, or has little loss, is the plasmon at 20.62 eV.", "Up to 8 eV, the mean ε₂ of the transitions between bands has a local peak of 31 at 0.9 eV. It is already over 1 at 0.3 eV, the lowest energy that is looked at, so no onset is given. A clear window, in which it stays under 1 just above the plasmon, is looked for only where the plasmon lies under 5 eV.", "At 633 nm, depending on the polarisation, it reflects 51% across c and 57% along c, a contrast of 5 points by the unrounded values.", "The absorption of a small sphere of it in water has no strong, clear peak between 0.5 and 5 eV, but rises to 71 μm² per μm³ by 5 eV. The sphere's plasmon needs ε₁ near −3.5 and a small ε₂.", "From 2.04 eV to 3.11 eV, ε₁ is negative for one polarisation and positive for another, and that is the widest of several such stretches. But to count as hyperbolic it has to be larger in size than ε₂ in both, and no such range is 0.05 eV wide. Within that stretch it comes nearest at 2.60 eV, where ε is 4.8 + 18i across c and −4.6 + 18i along c."]}, "run_times": {"this_property": ["r²SCAN single point with independent-particle optics (4 atoms, 968 k-points, 484-point k-mesh for the optics, 49 bands, k·p interpolation between the k-points): 29 s on 4 vCPUs (AMD EPYC)."]}}